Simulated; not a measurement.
{"formula": "Hf3Ni3PdAs4", "space_group": "Pm", "property": "relaxed structure and formation energy", "method": {"name": "r²SCAN", "program": "dft", "known_error": "On compounds other than oxides and halides in our tests, it missed measured formation enthalpies by 0.06 eV per atom and volumes by 1.6% on average. Its competing phases and elements may have used any of our builds. Put on one zero, their energies agreed within 0.13 meV per atom in nine of ten, but about one magnetic run in fifty ended in another state."}, "notes": ["A learned potential took the relaxation's first steps, and DFT finished it. No distortion of lower symmetry was looked for, except any that an order of spins or orbitals brings, so the crystal may be unstable against one.", "The values with spin–orbit coupling rest on a further run, with no atom moved. All the others leave it out.", "The hull is built from a list of measured and predicted phases of these elements, in the same method. Most of those were relaxed by a learned potential and then loosely by DFT, which in a few left the potential's cell as it was.", "In our tests the cohesive energies of 22 transition metals missed by 0.4 eV per atom on average, and a compound carries its elements' errors in proportion.", "The states at the Fermi level are averaged over about 0.1 eV.", "A label such as Hf1 counts that element's sites, in the structure's order.", "Our list of phases has no other structure of this formula, so none was compared."], "values": {"formation_energy_eV_per_atom": -0.788, "energy_above_hull_meV_per_atom": 30, "cohesive_energy_eV_per_atom": 5.21, "band_gap_eV": 0.0, "states_at_fermi_level_per_eV_per_atom": 0.1, "unenhanced_sommerfeld_coefficient_mJ_per_K2_per_mol_of_atoms": 0.23, "density_g_per_cm3": 10.31, "volume_Å3_per_atom": 16.37, "magnetic_order": "none", "formation_energy_with_spin_orbit_eV_per_atom": -0.786, "band_gap_with_spin_orbit_eV": 0.0, "states_at_fermi_level_with_spin_orbit_per_eV_per_atom": 0.1, "dimensions_of_bonding": 3, "is_polar": true, "nearest_neighbours_Å": {"Ni–As": 2.35, "Pd–As": 2.52, "Hf–As": 2.59}, "neighbours": {"Hf1": "5 As (1 at 2.59, 2 at 2.65 and 2 at 2.74 Å), 5 Ni (1 at 2.89, 2 at 2.92 and 2 at 2.94 Å), 1 Pd at 3.21 Å and 2 Hf at 3.33 and 3.37 Å [1 more As at 3.59 Å]", "Hf2": "5 As (2 at 2.72, 2 at 2.73 and 1 at 2.74 Å), 1 Pd at 2.87 Å, 5 Ni (2 at 2.91, 2 at 2.98 and 1 at 3.00 Å) and 4 Hf (1 at 3.33, 2 at 3.35 and 1 at 3.37 Å)", "Hf3": "5 As (1 at 2.75, 2 at 2.77 and 2 at 2.81 Å), 2 Pd at 2.84 Å, 4 Ni (1 at 2.86, 2 at 2.96 and 1 at 3.03 Å) and 2 Hf at 3.35 Å [1 more As at 3.76 Å]", "Ni1": "4 As (1 at 2.37, 2 at 2.38 and 1 at 2.43 Å), 2 Ni at 2.81 Å and 4 Hf (1 at 2.89, 2 at 2.96 and 1 at 3.00 Å)", "Ni2": "4 As (2 at 2.35, 1 at 2.43 and 1 at 2.46 Å), 2 Ni at 2.81 Å and 5 Hf (2 at 2.92, 2 at 2.98 and 1 at 3.03 Å) [NiAs₄ tetrahedron, angles 96 to 118°]", "Ni3": "4 As (1 at 2.45, 2 at 2.53 and 1 at 2.59 Å), 2 Pd at 2.72 Å and 5 Hf (1 at 2.86, 2 at 2.91 and 2 at 2.94 Å) [NiAs₄ tetrahedron, angles 97 to 116°]", "Pd": "4 As (3 at 2.52 and 1 at 2.62 Å), 2 Ni at 2.72 Å and 4 Hf (2 at 2.84, 1 at 2.87 and 1 at 3.21 Å) [PdAs₄ tetrahedron, angles 98 to 115°]", "As1": "3 Ni (2 at 2.35 and 1 at 2.43 Å), 1 Pd at 2.52 Å and 3 Hf (1 at 2.74 and 2 at 2.77 Å)", "As2": "3 Ni (1 at 2.37 and 2 at 2.53 Å), 3 Hf (1 at 2.59 and 2 at 2.81 Å) and 1 Pd at 2.62 Å", "As3": "2 Ni at 2.43 and 2.59 Å, 2 Pd at 2.52 Å and 4 Hf (2 at 2.65 and 2 at 2.73 Å)", "As4": "4 Ni (2 at 2.38, 1 at 2.45 and 1 at 2.46 Å) and 5 Hf (2 at 2.72, 2 at 2.74 and 1 at 2.75 Å)"}, "shortest_distances_of_other_pairs_Å": {"Pd–Pd": 3.81}, "lowest_mixture_of_other_formulas": [{"formula": "Hf3Ni3As4", "space_group": "I-43d", "share_of_atoms": 0.832, "formation_energy_eV_per_atom": -0.851, "structure_is_from": "Alexandria"}, {"formula": "HfPd3", "space_group": "P6_3/mmc", "share_of_atoms": 0.092, "formation_energy_eV_per_atom": -0.881, "structure_is_from": "the Materials Project"}, {"formula": "NiPd2As2", "space_group": "Ibam", "share_of_atoms": 0.055, "formation_energy_eV_per_atom": -0.381, "structure_is_by_analogy": true}, {"formula": "Ni11As8", "space_group": "P4_12_12", "share_of_atoms": 0.021, "formation_energy_eV_per_atom": -0.309, "structure_is_from": "the Materials Project"}], "energy_above_that_mixture_meV_per_atom": 30}, "structure": {"cell": {"a": 6.403, "b": 3.806, "c": 7.391, "beta": 91.01}, "sites": [["Hf", "1a", 0, 0, 0], ["Hf", "1a", 0.4998, 0, 0.134], ["Hf", "1b", 0.5618, 0.5, 0.5035], ["Ni", "1a", 0.8818, 0, 0.375], ["Ni", "1b", 0.1751, 0.5, 0.2606], ["Ni", "1b", 0.6754, 0.5, 0.8799], ["Pd", "1a", 0.407, 0, 0.7524], ["As", "1a", 0.2567, 0, 0.4352], ["As", "1a", 0.8076, 0, 0.6883], ["As", "1b", 0.2801, 0.5, 0.9458], ["As", "1b", 0.7963, 0.5, 0.196]], "relaxed_in": "r²SCAN", "before_relaxation": {"source": "a calculated one from the Open Quantum Materials Database", "space_group": "Pm", "cell": {"a": 6.421, "b": 3.828, "c": 7.455, "beta": 91.07}, "sites": [["Hf", "1a", 0, 0, 0], ["Hf", "1a", 0.4994, 0, 0.1316], ["Hf", "1b", 0.5643, 0.5, 0.5021], ["Ni", "1a", 0.8835, 0, 0.374], ["Ni", "1b", 0.1776, 0.5, 0.2578], ["Ni", "1b", 0.6759, 0.5, 0.879], ["Pd", "1a", 0.4081, 0, 0.7501], ["As", "1a", 0.2598, 0, 0.4334], ["As", "1a", 0.8113, 0, 0.6871], ["As", "1b", 0.2792, 0.5, 0.9421], ["As", "1b", 0.7957, 0.5, 0.1946]]}}, "notes_on_the_results": {"notes": ["Through its 5 As, Hf1 shares edges with 4 Hf, 5 Ni and 1 Pd, and corners with 8 Hf (Hf–As–Hf 133 to 140°), 5 Ni and 3 Pd. Through its 5 As, Hf2 shares edges with 6 Hf, 5 Ni and 1 Pd, and corners with 4 Hf (Hf–As–Hf 137 to 140°), 5 Ni and 3 Pd. Through its 5 As, Hf3 shares edges with 4 Hf, 4 Ni and 2 Pd, and corners with 4 Hf (Hf–As–Hf 133 to 135°) and 8 Ni. Through its 4 As, Ni1 shares edges with 4 Hf and 2 Ni, and corners with 8 Hf, 6 Ni (Ni–As–Ni 106 to 128°) and 2 Pd. Through its 4 As, Ni2 shares edges with 5 Hf and 2 Ni, and corners with 5 Hf, 4 Ni (Ni–As–Ni 108 to 119°) and 4 Pd. Through its 4 As, Ni3 shares edges with 5 Hf and 2 Pd, and corners with 5 Hf and 8 Ni (Ni–As–Ni 98 to 128°). Through its 4 As, Pd shares edges with 4 Hf and 2 Ni, and corners with 6 Hf, 6 Ni and 2 Pd (Pd–As–Pd 98°).", "The formation energy is relative to hcp Hf, ferromagnetic fcc Ni, fcc Pd (ferromagnetic in r²SCAN, unlike the real metal; the moments lower that metal by about 10 meV per Pd atom) and black As (not its usual form).", "No lower state came from starting with parallel spins.", "It has no gap, as the valence and conduction bands overlap, by at least 0.31 eV.", "With spin–orbit coupling it has no gap, as the valence and conduction bands overlap by at least 0.30 eV. Without it there is none, as they overlap by at least 0.31 eV. The two overlaps come from different k-points, so a change in them needn't all be the coupling's."]}, "run_times": {"relaxation_and_ground_state": ["The learned potential PET-OMat, first guess at the structure, which DFT may not use (11 atoms): 8 s on 4 vCPUs (Intel Xeon).", "r²SCAN single point, 2 runs (11 atoms): 48 s (192 k-points, light settings) and 54 s (54 k-points, spin-polarised) on 4 vCPUs (Intel Xeon).", "r²SCAN single point, 3 runs (11 atoms): from 18 s (192 k-points, spin-polarised, light settings) to 35 s (480 k-points) on 16 vCPUs (Intel Xeon), summing to 75 s.", "r²SCAN relaxation (11 atoms, 210 k-points, 6 steps): 42 s on 16 vCPUs (Intel Xeon).", "r²SCAN single point with band energies, 3 runs (11 atoms, 240 k-points): from 9 s (bands at 35 k-points) to 3.4 min (bands at 1,148 k-points) on 16 vCPUs, summing to 3.9 min.", "r²SCAN single point with band energies (11 atoms, 240 k-points, bands at 15 k-points): 84 s on 4 vCPUs (Intel Xeon).", "r²SCAN single point with density of states (11 atoms, 96 k-points, 768-point k-mesh for the density of states): 26 s on 16 vCPUs (Intel Xeon).", "r²SCAN+SOC single point with density of states (11 atoms, 96 k-points, 768-point k-mesh for the density of states): 1.9 min on 16 vCPUs (Intel Xeon).", "r²SCAN+SOC single point with band energies (11 atoms, 96 k-points, bands at 15 k-points): 54 s on 16 vCPUs (Intel Xeon).", "Together these used 2.6 vCPU-hours."]}}